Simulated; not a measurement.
{"formula": "OsSbSe", "space_group": "P2_1/c", "property": "lattice thermal conductivity", "of": {"temperature_K": 600}, "method": {"name": "the phonons' Boltzmann equation with three-phonon, four-phonon and isotope scattering, and wave-like tunnelling between branches, on forces from r²SCAN", "program": "The DFT code, phono3py 4.13 and FourPhonon 1.3, with our own scripts for the force constants", "known_error": "In our test of r²SCAN near 300 K on 44 crystals that are bonded in three dimensions, it lay typically 13% above single crystals' measured values and 50% above polycrystals', and one in ten was off by a factor of 2."}, "notes": ["The conductivity is a mean over directions, for the perfect lattice as it is at 0 K, whether or not that survives to this temperature.", "The force constants were fitted to the forces in 118 randomly displaced supercells, with Born charges found by perturbation theory with r²SCAN.", "The strongest bonds set the cubic forces' share, which says little of a loosely held atom.", "The carriers' medians are weighted by the heat that each mode carries, and that of the free path needn't be the product of the other two. These medians follow whichever modes still carry the heat, so more scattering can raise them.", "Branches are counted from the lowest at each wavevector.", "The phonons' mesh has 729 wavevectors, and a listed mode's share of the heat is that of all its equivalent wavevectors together. The modes nearest Γ also stand for the longer waves that the mesh misses, so their shares, and those of the lowest frequencies, depend on the mesh.", "Tunnelling between branches is in the conductivity, and is left out of the shares of the heat and of the medians.", "The grains' walls are taken to scatter every phonon. The values by axis within one grain include tunnelling.", "The crystal is taken as perfectly ordered, and any mixing of its elements on one kind of site, as in a solid solution, would usually lower the conductivity, and greatly if their masses differ widely.", "Wavevectors q are in the reciprocal axes of the conventional cell.", "The values leave out spin–orbit coupling.", "The remaining notes are on the crystal's structure and ground state.", "The gap in r²SCAN is typically 20 to 30% too narrow, by our tests.", "With spin–orbit coupling a gap in r²SCAN is usually too narrow, so it needn't be nearer the real one than the gap without."], "values": {"conductivity_W_per_m_K": 10, "conductivity_by_axis_W_per_m_K": {"a": 10, "b": 9.3, "c": 10}, "principal_conductivities_W_per_m_K": [9.3, 9.9, 12], "isotopically_pure_conductivity_W_per_m_K": 10, "conductivity_in_100_nm_grains_W_per_m_K": 6.4, "conductivity_by_axis_within_one_100_nm_grain_W_per_m_K": {"a": 6.5, "b": 5.8, "c": 6.3}, "frequency_below_which_heat_is_carried_in_100_nm_grains_cm-1": {"50%": 86, "90%": 151}, "percent_of_heat_by_the_lowest_three_branches_in_100_nm_grains": 60, "lattice_thermal_diffusivity_mm2_per_s": 5.1, "isochoric_heat_capacity_MJ_per_m3_K": 2.02, "heat_carriers": {"median_free_path_nm": 40, "median_speed_km_per_s": 2.7, "median_lifetime_ps": 15, "percent_of_heat_capacity_that_carries_half_the_heat": 2.1}, "frequency_below_which_heat_is_carried_cm-1": {"50%": 71, "90%": 137}, "percent_of_heat_by_frequency_cm-1": {"0 to 20": 6, "20 to 40": 20, "40 to 60": 14, "60 to 80": 17, "80 to 100": 18, "100 to 120": 9, "120 to 140": 6, "140 to 160": 5, "over 160": 5}, "percent_of_heat_by_branch": {"1": 29, "2": 20, "3": 24, "4": 5, "5": 5, "6": 3, "7 to 36": 16}, "modes_that_carry_the_most_heat": [{"branch": 3, "at": "q = (1/9, 0, −1/9)", "equivalent_wavevectors": 2, "frequency_cm-1": 33, "speed_km_per_s": 4.7, "lifetime_ps": 110, "percent_of_heat": 2.1}, {"branch": 1, "at": "q = (0, 1/9, 0)", "equivalent_wavevectors": 2, "frequency_cm-1": 15, "speed_km_per_s": 2.6, "lifetime_ps": 350, "percent_of_heat": 2.0}, {"branch": 3, "at": "q = (0, 0, 1/9)", "equivalent_wavevectors": 2, "frequency_cm-1": 32, "speed_km_per_s": 5.1, "lifetime_ps": 79, "percent_of_heat": 1.7}, {"branch": 1, "at": "q = (1/9, 1/9, −1/9)", "equivalent_wavevectors": 4, "frequency_cm-1": 26, "speed_km_per_s": 3.0, "lifetime_ps": 110, "percent_of_heat": 1.4}, {"branch": 2, "at": "q = (1/9, 1/9, −1/9)", "equivalent_wavevectors": 4, "frequency_cm-1": 27, "speed_km_per_s": 3.0, "lifetime_ps": 100, "percent_of_heat": 1.4}, {"branch": 1, "at": "q = (1/9, 0, 0)", "equivalent_wavevectors": 2, "frequency_cm-1": 17, "speed_km_per_s": 2.7, "lifetime_ps": 210, "percent_of_heat": 1.3}, {"branch": 3, "at": "q = (1/9, 0, 0)", "equivalent_wavevectors": 2, "frequency_cm-1": 32, "speed_km_per_s": 5.1, "lifetime_ps": 54, "percent_of_heat": 1.2}, {"branch": 1, "at": "q = (0, 0, 1/9)", "equivalent_wavevectors": 2, "frequency_cm-1": 17, "speed_km_per_s": 2.9, "lifetime_ps": 160, "percent_of_heat": 1.1}], "heat_capacity_weighted_anharmonic_linewidth_percent_of_frequency": 0.56, "cubic_forces_at_classical_thermal_displacements_percent_of_harmonic": 16, "four_phonon_percent_of_heat_carrying_phonons_scattering": 5, "tunnelling_percent_of_conductivity": 1}, "structure": {"cell": {"a": 6.414, "b": 6.338, "c": 6.454, "beta": 112.8}, "sites": [["Os", "4e", 0.2131, 0.0053, 0.2001], ["Sb", "4e", 0.3553, 0.635, 0.121], ["Se", "4e", 0.1502, 0.1331, 0.8175]], "relaxed_in": "r²SCAN", "starting_structure": "a calculated one from the Materials Project"}, "ground_state": {"method": "r²SCAN", "program": "dft", "energy_above_hull_meV_per_atom": 0, "magnetic_order": "none"}, "notes_on_the_results": {"notes": ["The direction of the lowest principal value lies along b.", "The conductivity would be 6% higher without four-phonon scattering, and 1% lower in the relaxation-time approximation.", "Our own correction for the longest sound waves, which phono3py's mesh samples poorly, gives 10% of the conductivity.", "By the fitted force constants, the lowest optical mode at Γ is 98 cm⁻¹, with 57% of its kinetic energy on Sb, 23% on Os and 20% on Se; and the lowest mode of the waves that double the cell, at q = (1/2, 0, 0), is 65 cm⁻¹, moving the atoms mostly along c, with 51% of its kinetic energy on Os, 25% on Se and 24% on Sb. A mode can be low because its atoms are heavy, so these shares needn't show which atom is held most loosely.", "A separate calculation of its harmonic spectrum, by frozen waves, found no imaginary mode at its own wavevectors."]}, "run_times": {"this_property": ["Drawing of randomly displaced supercells: 1 s on 4 vCPUs (AMD EPYC).", "r²SCAN single point, 104 runs: from 11 s (48 atoms, 6 k-points) to 41 s (60 atoms, 16 k-points) on 16 vCPUs (AMD EPYC), summing to 32 min.", "r²SCAN single point, 18 runs (36 atoms): from 23 s (2×2×2 k-mesh) to 29 s (9 k-points) on 4 vCPUs (AMD EPYC), summing to 7.9 min.", "r²SCAN DFPT permittivity and Born charges with their ground state (12 atoms, 96 k-points, further k-points of its own for the field's response): 62 s on 16 vCPUs (AMD EPYC).", "phono3py and FourPhonon, phonon Boltzmann transport with three-phonon scattering and randomly sampled four-phonon processes, after a fit of force constants to given forces (12 atoms, 729 three-phonon q-points): 7.7 min on 16 vCPUs (AMD EPYC).", "Together these used 11 vCPU-hours."]}}